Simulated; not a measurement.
{"formula": "NaCo5S8", "space_group": "C2/m", "property": "refractive index and optical absorption", "method": {"name": "r²SCAN by independent particles, moved to HSE06's gap, without excitons, local fields, phonons or spin–orbit coupling", "program": "dft"}, "notes": ["The onsets share the error of HSE06's gap. In our tests on eight compounds of Cr, Fe, Co or Ni without moments, HSE06's gap was always wider than the measured one, by 0.5 to 2.3 eV, about as much as it lay above plain r²SCAN's.", "Coordinates of k are in the reciprocal axes of the conventional cell."], "caution": "Some of these results are doubtful; see the notes after them.", "structure": {"cell": {"a": 17.304, "b": 3.316, "c": 8.099, "beta": 108.1}, "sites": [["Na", "2a", 0, 0, 0], ["Co", "2d", 0, 0.5, 0.5], ["Co", "4i", 0.157, 0, 0.4639], ["Co", "4i", 0.2028, 0, 0.8244], ["S", "4i", 0.0793, 0, 0.6296], ["S", "4i", 0.2618, 0, 0.3487], ["S", "4i", 0.3253, 0, 0.0199], ["S", "4i", 0.4212, 0, 0.6828]], "relaxed_in": "r²SCAN", "starting_structure": "a calculated one from the Alexandria database"}, "values": {"refractive_index_at_long_wavelengths": 3.82, "electronic_permittivity": 14.6, "refractive_index_at_589_nm": 4.4, "refractive_index_at_589_nm_by_polarisation": {"along b": 3.79, "along c": 4.54, "perpendicular to the bc plane": 4.92}, "birefringence_at_long_wavelengths": 0.432, "birefringence_at_589_nm": 1.137, "abbe_number": null, "onset_of_direct_absorption_at_1_per_μm_eV": 1.52, "onset_above_band_gap_eV": 0.39, "onset_of_direct_absorption_at_10_per_μm_eV": 1.54, "direct_absorption_at_589_nm_per_μm": 42, "efficiency_of_an_ideal_solar_cell_0.5_μm_thick_by_direct_absorption_percent": 21.4}, "ground_state": {"method": "r²SCAN", "program": "dft", "energy_above_hull_meV_per_atom": 40, "magnetic_order": "none"}, "notes_on_the_results": {"notes": ["The shift to HSE06's gap, of 0.77 eV, is probably set by d or f levels. It would then be false for the other transitions, and this spectrum far from the real one.", "Every transition is moved up by 0.77 eV, which makes the least direct gap 1.52 eV, as in HSE06. The band gap in HSE06 is 1.13 eV, and without phonons nothing is absorbed between the two.", "The transition across r²SCAN's least direct gap, at a point near k = (0.05, 0.17, −0.31), is weak: its Kane energy 2|p|²/m is 0.48 eV, as a mean over polarisations. No transition at that point up to 3.0 eV higher has a mean Kane energy of 1 eV. But absorption is strong just above that gap, so the transition across the least direct gap doesn't describe the edge.", "The polarisations' onsets lie close together: their spread, from where one reaches 1 per μm to where all do, is 0.06 eV.", "Up to 9 eV, the mean ε₂, smoothed by 0.1 eV, has a peak of 19 at 2.3 eV.", "Light of 589 nm lies above the direct gap, so the index there is the real part of a complex one, which we haven't tested and which can change fast with the wavelength. The mean index doesn't rise from 656 nm to 486, where it is 4.56 and 3.47, so it has no Abbe number.", "Sunlight (AM1.5G) offers 43.4 mA/cm² above the band gap of 1.13 eV, of which a film 500 nm thick on a mirror, with no reflection at its front, absorbs 28.2 by direct transitions. With only the radiative loss of a perfect absorber with that gap, a film's efficiency would be 21.4%. With so indirect a gap a real film also absorbs with a phonon's help, as silicon does, and could be far more efficient. That is as uncertain as the absorption near the edge.", "The shift exceeds the gap that it corrects, so the strength of the absorption near the edge is uncertain.", "If this gap lies between the filled and the empty d levels of Co, HSE06 may overstate it, since in pyrite it sets such levels over 1 eV farther apart than GW does (Zhang and Jiang, 2021, Front. Chem. 9, 747972). The onsets would then be too high, and the index too low.", "The remaining notes are on the crystal's structure and ground state.", "At its size, the gap in r²SCAN is typically 20 to 40% too narrow, by our tests, and can be under half the real one."], "on_the_method": {"known_error": "In our test on pyrite, in which so large a shift was set by d levels, this method put the edge of absorption over 1 eV too high."}}, "run_times": {"this_property": ["HSE06 single point with band energies (14 atoms, 80 k-points, bands at 10 k-points): 69 s on 16 vCPUs (Intel Xeon).", "r²SCAN single point with independent-particle optics (14 atoms, 192 k-points, 96-point k-mesh for the optics, 142 bands, k·p interpolation between the k-points): 16 s on 16 vCPUs (AMD EPYC).", "r²SCAN single point with independent-particle optics (14 atoms, 192 k-points, 1 k-point for the optics, 44 empty bands): 20 s on 16 vCPUs (Intel Xeon).", "Together these used 28 vCPU-minutes."]}}